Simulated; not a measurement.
{"formula": "K3AcAs2S8", "space_group": "C2/c", "property": "relaxed structure and formation energy", "method": {"name": "r²SCAN+rVV10", "program": "dft", "known_error": "On compounds with a large volume per atom in our tests, it missed measured formation enthalpies by 0.06 eV per atom and volumes by 1.7% on average."}, "notes": ["A learned potential took the relaxation's first steps, and DFT finished it. No distortion of lower symmetry was looked for, except any that an order of spins or orbitals brings, so the crystal may be unstable against one.", "The values with spin–orbit coupling rest on a further run, with no atom moved. All the others leave it out.", "The hull is built from a list of measured and predicted phases of these elements, in the same method. Most of those were relaxed by a learned potential and then loosely by DFT, which in a few left the potential's cell as it was.", "A label such as K1 counts that element's sites, in the structure's order.", "The formation energy is relative to bcc K, fcc Ac, grey As and orthorhombic S₈.", "Our list of phases has no other structure of this formula, so none was compared.", "Actinium has no stable isotope, so this crystal is radioactive.", "The gap in r²SCAN+rVV10 is typically 20 to 30% too narrow, by our tests."], "structure": {"cell": {"a": 10.535, "b": 18.921, "c": 8.808, "beta": 115.53}, "sites": [["K", "4a", 0, 0, 0], ["K", "4e", 0, 0.2383, 0.25], ["K", "4e", 0, 0.4992, 0.25], ["Ac", "4e", 0, 0.7422, 0.25], ["As", "8f", 0.2189, 0.3814, 0.1136], ["S", "8f", 0.0072, 0.3633, 0.4991], ["S", "8f", 0.1919, 0.1725, 0.6437], ["S", "8f", 0.2011, 0.1654, 0.0567], ["S", "8f", 0.2429, 0.0079, 0.8658]], "relaxed_in": "r²SCAN+rVV10", "before_relaxation": {"source": "a guess, made by putting other elements into another crystal's structure, and relaxing or resizing it with learned potentials", "space_group": "C2/c", "cell": {"a": 10.568, "b": 19.306, "c": 9.068, "beta": 116.9}, "sites": [["K", "4a", 0, 0, 0], ["K", "4e", 0, 0.248, 0.25], ["K", "4e", 0, 0.5025, 0.25], ["Ac", "4e", 0, 0.7402, 0.25], ["As", "8f", 0.2204, 0.3816, 0.1131], ["S", "8f", 0.0085, 0.3641, 0.5032], ["S", "8f", 0.1894, 0.1713, 0.6481], ["S", "8f", 0.2008, 0.1646, 0.0516], ["S", "8f", 0.2426, 0.0096, 0.8689]]}}, "values": {"formation_energy_eV_per_atom": -1.118, "energy_above_hull_meV_per_atom": 0, "cohesive_energy_eV_per_atom": 3.78, "band_gap_eV": 1.97, "gap_is_direct": false, "least_direct_gap_eV": 2.14, "density_g_per_cm3": 3.15, "volume_Å3_per_atom": 28.29, "magnetic_order": "none", "formation_energy_with_spin_orbit_eV_per_atom": -1.116, "band_gap_with_spin_orbit_eV": 1.97, "least_direct_gap_with_spin_orbit_eV": 2.13, "dimensions_of_bonding": 3, "is_polar": false, "nearest_neighbours_Å": {"As–S": 2.13, "Ac–S": 3.0, "K–S": 3.14}, "neighbours": {"K1": "8 S (4 at 3.14 to 3.25 and 4 at 3.69 to 3.76 Å)", "K2": "8 S (2 at 3.20, 4 at 3.41 and 2 at 3.52 Å)", "K3": "8 S at 3.28 to 3.44 Å [distorted KS₈ cube]", "Ac": "8 S at 3.00 to 3.21 Å", "As": "4 S (1 at 2.13, 2 at 2.18 and 1 at 2.20 Å) [AsS₄ tetrahedron, angles 107 to 113°]", "S1 and S2": "1 As at 2.18 Å, 1 Ac at 3.00 to 3.03 Å and 3 K at 3.20 to 3.76 Å", "S3": "1 As at 2.20 Å, 2 Ac at 3.15 and 3.21 Å and 2 K at 3.52 and 3.69 Å", "S4": "1 As at 2.13 Å and 4 K at 3.14 to 3.30 Å"}, "shortest_distances_of_other_pairs_Å": {"K–As": 3.76}, "lowest_mixture_of_other_formulas": [{"formula": "KAsS3", "space_group": "P2_1", "share_of_atoms": 0.357, "formation_energy_eV_per_atom": -0.628, "structure_is_from": "Alexandria"}, {"formula": "K3AsS4", "space_group": "Pnma", "share_of_atoms": 0.286, "formation_energy_eV_per_atom": -1.056, "structure_is_from": "the Materials Project"}, {"formula": "AcS2", "space_group": "Pnma", "share_of_atoms": 0.214, "formation_energy_eV_per_atom": -2.207, "structure_is_by_analogy": true}, {"formula": "KAsS2", "space_group": "Cc", "share_of_atoms": 0.143, "formation_energy_eV_per_atom": -0.784, "structure_is_by_analogy": true}], "energy_above_that_mixture_meV_per_atom": -7}, "notes_on_the_results": {"notes": ["Through its 8 S, Ac shares edges with 2 Ac and 4 As. Through its 4 S, As shares edges with 2 Ac. That count leaves out K.", "No moments survive from a start with parallel spins.", "The band gap is indirect, from the zone-boundary point k = (0, 1, 0) to Γ. The least direct gap lies at the zone-boundary point k = (0, 1, 0). Here k is in the reciprocal axes of the conventional cell."]}, "run_times": {"relaxation_and_ground_state": ["The learned potential PET-MAD, first guess at the structure, which DFT may not use (28 atoms): 22 s on 4 vCPUs (Intel Xeon).", "r²SCAN+rVV10 single point, 2 runs (28 atoms): 67 s (48 k-points) and 1.7 min (16 k-points, spin-polarised) on 16 vCPUs (Intel Xeon).", "r²SCAN+rVV10 single point (28 atoms, 12 k-points): 2.2 min on 4 vCPUs (Intel Xeon).", "r²SCAN+rVV10 relaxation (28 atoms, 16 k-points, 8 steps): 5.4 min on 16 vCPUs (Intel Xeon).", "r²SCAN+rVV10 single point with band energies, 2 runs (28 atoms, 16 k-points): 30 s (bands at 10 k-points) and 44 s (bands at 44 k-points) on 16 vCPUs (Intel Xeon).", "r²SCAN+rVV10+SOC single point with band energies (28 atoms, 12 k-points, bands at 12 k-points): 6.6 min on 16 vCPUs (Intel Xeon).", "Together these used 4.4 vCPU-hours."]}}